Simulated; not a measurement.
{"material": "amorphous Si₆₃Ta₃₇ oxynitride with 12% N", "family": "silicate, aluminate and oxynitride glasses", "design": {"Al": 0, "Mg": 0, "Sr": 0, "La": 0, "Y": 0, "Sc": 0, "Ta": 37, "Ti": 0, "nitrogen": 12}, "nominal_atomic_percent": {"Si": 20.58, "Ta": 12.09, "O": 59.25, "N": 8.08}, "method": "A learned potential (a NEP fitted to r²SCAN) cooled 16 melts of about 399 atoms from 3829 K at 7 K/ps in LAMMPS. Anions were kept from pairing in the melts, and any percentage of N in the name is of the anions. The densities and neighbours are the potential's, at 300 K, over the 16 that stayed amorphous. The mean coordination counts the anions around a cation, which lie within 2.1 Å of Si and 2.6 Å of Ta, or 0.1 Å more for nitrogen. The neighbours are counted in the same way. The rest are means over small cells, which the potential quenched faster. r²SCAN in the DFT code relaxed the atoms without spin, in a cell whose volume the potential had set, and HSE06 was run on the result. A gap lies between a cell's highest filled and lowest empty levels at Γ, so tail and defect states count. The formation energy is from the elements' crystals and O₂ and N₂ molecules, with no correction. The quench is many orders of magnitude faster than any real melt's, and the glass has no hydrogen or pores, so a deposited film may be denser or lighter. This composition may crystallise, unmix or lose nitrogen when it is really melted.", "check_against_measurements": {"summary": "This method's density was compared with 56 measurements on bulk silicate, aluminate and oxynitride glasses, of which 23 were new after the potential's last refit. It was 4% low on average and 11% low at worst, in the only glass with Ta, and a change between two glasses was off by 3.7% (root mean square). Only one glass had Ti, and every one with nitrogen also had Mg, Sr, Sc, Y or La. The number density is the same quantity over the known mean mass, so it has the same errors. No deposited film was compared, and nor was any gap, formation energy or coordination number.", "properties": {"density": {"bar": "met", "least_change_taken_as_resolved": "8%"}, "number density": {"bar": "met", "least_change_taken_as_resolved": "8%"}}}, "density_g_per_cm3": {"mean": 4.15, "standard_error": 0.024}, "atoms_per_nm3": {"mean": 65.315, "standard_error": 0.36}, "mean_coordination": {"mean": 4.406, "standard_error": 0.009}, "formation_energy_ev_per_atom": {"mean": -2.652, "standard_error": 0.011}, "r2scan_gap_ev": {"mean": 2.993, "standard_error": 0.196}, "hse06_gap_ev": {"mean": 3.931, "standard_error": 0.216}, "each_glass_density_g_per_cm3": [4.119, 4.317, 4.065, 4.142, 4.022, 4.145, 4.171, 4.228, 4.014, 4.287, 4.03, 4.286, 4.213, 4.123, 4.121, 4.126], "neighbours": {"Si": {"O": {"number": 3.507, "distance_angstrom": 1.628}, "N": {"number": 0.495, "distance_angstrom": 1.722}}, "Ta": {"O": {"number": 4.109, "distance_angstrom": 1.967}, "N": {"number": 0.984, "distance_angstrom": 2.004}}}, "small_cells": {"asked": 6, "relaxed": 6, "with_hse06": 6, "whose_relaxation_ended_early": 0, "with_crystalline_order": 0}, "run_times": ["a learned potential's quench at 7 K/ps in LAMMPS, 4 melts to a run, 4 runs (398 to 401 atoms): 3,305 to 4,021 s each on 4 vCPUs (AMD EPYC).", "a learned potential's quench of 6 small cells in LAMMPS (80 atoms): 174 s on 4 vCPUs (AMD EPYC).", "r²SCAN relaxation, 6 runs (79 to 80 atoms): 81 to 176 s each on 16 vCPUs (Intel Xeon).", "r²SCAN single point, 6 runs (79 to 80 atoms): 7 to 25 s each on 16 vCPUs (Intel Xeon).", "HSE06 single point, 6 runs (79 to 80 atoms): 20 to 44 s each on 16 vCPUs (Intel Xeon)."]}